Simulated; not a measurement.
{"formula": "Sn3S2I2", "space_group": "C2/m", "property": "band gap", "method": {"name": "HSE06, without phonons or spin–orbit coupling, but for the values that name the coupling", "program": "dft", "known_error": "In our tests on 150 semiconductors to which it gave 1 to 4 eV, HSE06 missed the measured gap by 0.3 eV on average, and was up to about 1 eV too narrow in ionic ones."}, "notes": ["HSE06's band edges were sought on its k-mesh, at points where the ground state's bands lie at or near their edges, and where its own levels pointed to a narrower gap. So a place that symmetry doesn't fix is usually taken from those bands, and is only rough.", "The change that spin–orbit coupling makes to the gap is from HSE06 made self-consistent with it.", "In our tests on 16 gaps under 4 eV, HSE06 with the coupling was 0.2 eV narrower than measured on average, and it can be 1 eV narrower in an ionic crystal.", "Coordinates of k are in the reciprocal axes of the conventional cell."], "values": {"band_gap_eV": 1.39, "gap_type": "indirect", "valence_top_at": "near k = (0.61, 0, 0.11)", "conduction_bottom_at": "zone-boundary point k = (1, 0, −0.5)", "least_direct_gap_eV": 1.5, "least_direct_gap_at": "near k = (0.61, 0, 0.11)", "band_gap_with_spin_orbit_eV": 1.32, "least_direct_gap_with_spin_orbit_eV": 1.43}, "structure": {"cell": {"a": 16.664, "b": 4.186, "c": 6.667, "beta": 108.44}, "sites": [["Sn", "2a", 0, 0, 0], ["Sn", "4i", 0.2516, 0, 0.7519], ["S", "4i", 0.164, 0, 0.3377], ["I", "4i", 0.4194, 0, 0.227]], "relaxed_in": "r²SCAN+rVV10", "starting_structure": "a calculated one from the Alexandria database"}, "ground_state": {"method": "r²SCAN+rVV10", "program": "dft", "energy_above_hull_meV_per_atom": 62, "band_gap_eV": 1.08, "band_gap_with_spin_orbit_eV": 1.02, "magnetic_order": "none"}, "run_times": {"this_property": ["HSE06 single point with band energies, 2 runs (7 atoms): 8 s (20 k-points, bands at 1 k-point) and 33 s (80 k-points, bands at 4 k-points) on 16 vCPUs (Intel Xeon).", "HSE06+SOC single point with band energies (7 atoms, 20 k-points, bands at 1 k-point): 48 s on 16 vCPUs (Intel Xeon).", "Together these used 24 vCPU-minutes."]}}